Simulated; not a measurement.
{"title": "Later ligand exchange, on hydroxylated monoclinic HfO₂(-111), with 2.3 terminal OH and 2.3 bridging OH per nm²: first Zr(NMe₂)₄ binds at O–H and loses NMe₂ as HNMe₂; and in this step the grafted group loses NMe₂ as HNMe₂ to another O–H", "sort": "later ligand exchange", "process": "Steps of this sort occur in a precursor's half-cycle of atomic layer deposition. These molecules and this surface are one of many combinations that were calculated for comparison, and need not be a working process.", "equation": "O–H* + O–Zr(NMe₂)₃* → (O)₂Zr(NMe₂)₂* + HNMe₂", "notation": "A star marks what is bound to the surface. The atoms before a grafted atom count the surface's hydrogens that its ligands have taken, and it may be bonded to more. NMe₂ is dimethylamido.", "surface": "hydroxylated monoclinic HfO₂(-111), with 2.3 terminal OH and 2.3 bridging OH per nm², carrying the product of O–H* + Zr(NMe₂)₄ → O–Zr(NMe₂)₃* + HNMe₂. Its Zr atom is bonded to two O of the face's own", "molecules": ["Zr(NMe₂)₄, tetrakis(dimethylamido)zirconium (TDMAZ)", "HNMe₂, dimethylamine"], "series": [{"series": "on several surfaces: first Zr(NMe₂)₄ binds at X–H and loses NMe₂ as HNMe₂; and in this step the grafted group loses NMe₂ as HNMe₂ to another X–H", "what_changes": "the surface", "here": "hydroxylated monoclinic HfO₂(-111), with 2.3 terminal OH and 2.3 bridging OH per nm²"}, {"series": "on hydroxylated monoclinic HfO₂(-111), with 2.3 terminal OH and 2.3 bridging OH per nm²: first M(NMe₂)₄ binds at O–H and loses NMe₂ as HNMe₂; and in this step the grafted group loses NMe₂ as HNMe₂ to another O–H", "what_changes": "the central atom M", "here": "Zr"}, {"series": "on hydroxylated monoclinic HfO₂(-111), with 2.3 terminal OH and 2.3 bridging OH per nm²: first ZrL₄ binds at O–H and loses L as HL; and in this step the grafted group loses L as HL to another O–H", "what_changes": "the ligand L", "here": "NMe₂"}, {"series": "on hydroxylated monoclinic HfO₂(-111), with 2.3 terminal OH and 2.3 bridging OH per nm²: first a precursor of Zr binds at O–H and loses NMe₂ as HNMe₂; and in this step the grafted group loses NMe₂ as HNMe₂ to another O–H", "what_changes": "the rest of the precursor", "here": "Zr(NMe₂)₄"}, {"series": "on hydroxylated monoclinic HfO₂(-111), with 2.3 terminal OH and 2.3 bridging OH per nm²: Zr(NMe₂)₄ loses one NMe₂ after another, the first as it arrives from the gas", "what_changes": "the number of ligands already lost", "here": 1}], "method": {"slab": "The slab was cut from the bulk crystal, with 3 trilayers, of which the lowest is held. Water was split on it, at places that were sought with the learned potential PET-MAD and ranked in r²SCAN+rVV10. Its back has the same ending, which is held too. The cell has r²SCAN+rVV10's own lattice constants. A terminal OH can lean over to bridge two Hf at almost no change of energy, so an adsorbate can move it. On the like face of ZrO₂ every OH is bridging. For this record DFT relaxed all but the 45 held atoms of the slab's 153 (Hf₃₆ZrC₆H₂₉N₃O₇₈), in a periodic cell of 11.87 by 12.09 Å at 114° (1.31 nm²) that is 27.5 Å high.", "dft": "Plane-wave PAW DFT in our DFT code, with a cutoff of 540 eV (around which the plane waves fade out), the Γ point alone, Gaussian smearing of 0.01 eV and a dipole correction. Each gas is one molecule in a box, at the same cutoff. Structures were converged on r²SCAN+rVV10's own forces, to 0.03 eV/Å unless a doubt says otherwise, by our optimiser, in which a learned potential only chooses the next point. Each energy is then a single point with a search for lower electronic states, magnetic ones included. The values in HSE06-D3(BJ), rev-vdW-DF2, RPBE and ωB97M-V are such single points on r²SCAN+rVV10's structures, and not those methods' own minima or saddles. RPBE has no dispersion term, so can put a state that dispersion binds, as it does a large adsorbed molecule, far too high.", "search": "Paths were searched with the potential PET-MAD (PET-MAD-S 1.6, learned from r²SCAN without spin), with D3(BJ) added. From 24 choices of reacting atoms it relaxed 200 poses with the bonds half made, tried to climb from 32 of them to saddles, and drove the bonds from 20 other starts, and found 39 paths, repeats included. The choices were of these sorts: at an OH bonded to two Hf, with that group's own hydrogen; at an O atom bonded to three Hf, with the proton of a neighbour, an OH bonded to two Hf; with the proton of an OH bonded to two Hf, the Zr keeping the bonds that it has. A second learned potential made 183 further searches for saddles. 8 of the lowest paths were then tried in DFT. The record gives one that runs downhill from the gas if there is one, and otherwise the lowest, preferring those without side reactions. Each saddle has a negative curvature in DFT, and was followed down on both sides. A lower path, or another reaction altogether, may exist.", "zero_point_terms": "They are harmonic, from the vibrations of 14 atoms at and around the reacting bonds, with all the others held. Each is for r²SCAN+rVV10's own states, and needn't suit a method whose value is between others.", "warnings": "The optimiser's points go through the program's interface for dynamics, which can warn of a trajectory's energy whenever the search jumps to an unrelated structure. A real change of electronic state at a given structure shows against its single point, and is then listed as a doubt."}, "known_errors": ["This sort of step missed our check against measurements. Against 4 measured apparent activation energies, of silanes with silica's OH and of water with Al–CH₃, with zero-point terms added, r²SCAN+rVV10 was off by 0.27 eV on average (31% of their mean size), and too low in 2. On the same structures the error was 0.26 eV (30%) in HSE06-D3(BJ), 0.28 eV (33%) in rev-vdW-DF2, 0.48 eV (56%) in RPBE. Of 5 differences over 0.3 eV between those cases, r²SCAN+rVV10 had the right sign in 3, and was off by 0.45 eV (55%) on average. One reference was measured in supercritical CO₂, and one is our slope through two measured rates. No barrier of a metal precursor, or on a nitride, was checked. As a rough test of energies, one molecule's ligand exchanges in r²SCAN+rVV10 released this share of a whole cycle's measured heat, which includes the film's condensation: 72% for Al₂O₃.", "In 97 random steps of this kind, searched with one potential, a second search with twice the tries found a path more than 0.1 eV lower, or one with no barrier, in 16, where barriers averaged 0.9 eV. Three slower ones hadn't ended, and neither search can find a mechanism that wasn't among its routes.", "On our structures, mostly of non-metals, VASP's single points repeated 133 of r²SCAN+rVV10's barriers to 0.008 eV on average (1% of their mean size), and 159 reaction energies to 0.012 eV (1%). A finer k-mesh moved such values by under 0.01 eV on average (under 1%), and by 0.17 eV at most.", "Energies are electronic ones, extrapolated to no smearing, with no zero-point, thermal or entropy terms and no spin–orbit coupling. They hold for this slab and coverage, and the slab's size wasn't varied for this case."], "doubts": ["Some of these results are doubtful; see the notes after them."], "reacting_bonds": {"site_and_mechanism": "with the proton of an OH bonded to two Hf, the Zr keeping the bonds that it has", "bonds_to_form": ["H123–N128"], "bonds_to_break": ["O115–H123"], "bonds_free_to_break_or_stay": ["Zr126–N128"]}, "outcome": "One saddle was found on the path. The path's largest rise is from the surface before the step to the products apart.", "values": [{"quantity": "barrier", "definition": "The energy of the saddle less that of the surface before the step.", "eV": {"r²SCAN+rVV10": 1.24, "HSE06-D3(BJ)": 1.27, "rev-vdW-DF2": 1.17, "RPBE": 1.35, "ωB97M-V": 1.41}, "agreement": "The slab's 4 methods with dispersion span 0.24 eV, or 19% of r²SCAN+rVV10's value.", "zero_point_term_to_add_eV": {"r²SCAN+rVV10": -0.09}}, {"quantity": "reverse barrier, with further reactions", "definition": "The energy of the saddle less that of the path's end. It isn't that of the equation as written, since other bonds have changed too (in the path's end, Hf107–N146 parted).", "eV": {"r²SCAN+rVV10": 0.78, "HSE06-D3(BJ)": 0.8, "rev-vdW-DF2": 0.81, "RPBE": 1.18, "ωB97M-V": 0.88}, "agreement": "The slab's 4 methods with dispersion span 0.10 eV, or 13% of r²SCAN+rVV10's value.", "zero_point_term_to_add_eV": {"r²SCAN+rVV10": -0.18}}, {"quantity": "largest rise, with further reactions", "definition": "Each method's own largest rise from one state to a later one, between the reactants and the products, among the states that it calculated. In r²SCAN+rVV10 it's from the surface before the step to the products apart. It isn't that of the equation as written, since other bonds have changed too (in the surface after the step, Hf100–N137 parted).", "eV": {"r²SCAN+rVV10": 2.0, "HSE06-D3(BJ)": 1.96, "rev-vdW-DF2": 1.73, "RPBE": 1.35, "ωB97M-V": 2.17}, "agreement": "The slab's 4 methods with dispersion span 0.44 eV, or 22% of r²SCAN+rVV10's value.", "zero_point_term_to_add_eV": {"r²SCAN+rVV10": 0.0}}, {"quantity": "reaction energy, with further reactions", "definition": "The energy of the products apart less that of the surface before the step. It's negative where the step releases energy. The surface after was relaxed from this path's end, and may not be in its lowest form. It isn't that of the equation as written, since other bonds have changed too (in the surface after the step, Hf100–N137 parted).", "eV": {"r²SCAN+rVV10": 2.0, "HSE06-D3(BJ)": 1.96, "rev-vdW-DF2": 1.73, "RPBE": 0.62, "ωB97M-V": 2.17}, "agreement": "The slab's 4 methods with dispersion agree on the sign, and span 0.44 eV, or 22% of r²SCAN+rVV10's value. RPBE, without dispersion, has the same sign as r²SCAN+rVV10.", "zero_point_term_to_add_eV": {"r²SCAN+rVV10": 0.0}}, {"quantity": "reaction energy to the lowest product found", "definition": "The same equation's energy, to the lowest product of a separate search over sites and conformers, which a learned potential proposed and DFT relaxed. No path to that product was calculated. This case's series take this value. Its route or site, before it relaxed: at an O atom bonded to three Hf, with the proton of a neighbour, an OH bonded to two Hf. In it Hf100 is bonded to O120, O112, O94, O79, O103, O88 and O109; O103 is bonded to Hf91, Hf99, Hf100 and Zr126; O116 is bonded to Hf91, Zr126 and Hf107; Zr126 is bonded to O120, N128, O116, N146, O103 and O109.", "eV": {"r²SCAN+rVV10": 1.11, "HSE06-D3(BJ)": 1.12, "rev-vdW-DF2": 0.89, "RPBE": -0.34, "ωB97M-V": 1.14}, "agreement": "The slab's 4 methods with dispersion agree on the sign, and span 0.25 eV, or 23% of r²SCAN+rVV10's value. RPBE, without dispersion, has the opposite sign to r²SCAN+rVV10."}, {"quantity": "reaction energy before anything leaves, with further reactions", "definition": "The energy of the path's end less that of the surface before the step. It isn't that of the equation as written, since other bonds have changed too (in the path's end, Hf107–N146 parted).", "eV": {"r²SCAN+rVV10": 0.46, "HSE06-D3(BJ)": 0.47, "rev-vdW-DF2": 0.36, "RPBE": 0.17, "ωB97M-V": 0.53}, "agreement": "The slab's 4 methods with dispersion agree on the sign, and span 0.17 eV, or 37% of r²SCAN+rVV10's value. RPBE, without dispersion, has the same sign as r²SCAN+rVV10.", "zero_point_term_to_add_eV": {"r²SCAN+rVV10": 0.08}}, {"quantity": "desorption energy of what leaves, with further reactions", "definition": "The energy of the products apart less that of the path's end. It includes the surface's relaxation afterwards, and no barrier to it was searched for. It isn't that of the equation as written, since other bonds have changed too (in the surface after the step, Hf100–N137 parted; in the path's end, Hf107–N146 parted).", "eV": {"r²SCAN+rVV10": 1.54, "HSE06-D3(BJ)": 1.48, "rev-vdW-DF2": 1.37, "RPBE": 0.45, "ωB97M-V": 1.64}, "agreement": "The slab's 4 methods with dispersion agree on the sign, and span 0.27 eV, or 18% of r²SCAN+rVV10's value. RPBE, without dispersion, has the same sign as r²SCAN+rVV10.", "zero_point_term_to_add_eV": {"r²SCAN+rVV10": -0.08}}], "rate_constants": {"about": "log₁₀ of rates in s⁻¹ over one saddle at one site, by harmonic transition-state theory. Each takes its method's energies, and r²SCAN+rVV10's quantum vibrations of the atoms that the zero-point terms cover, with those under 50 cm⁻¹ raised to that. The spread is that of the methods with dispersion. It isn't the whole error, since tunnelling, other paths, anharmonic motion and the other atoms' entropy are left out. None is given where a barrier is too low for the theory, or from a molecule that the method binds by under 3kT. They haven't been checked against measurements, and aren't rates of growth or etching.", "tables": [{"of": "From the surface before the step over the saddle. The products lie above this saddle, so the whole step can be far slower.", "rates": [{"celsius": 100, "log10_per_second": {"r²SCAN+rVV10": -3.2, "HSE06-D3(BJ)": -3.7, "rev-vdW-DF2": -2.4, "RPBE": -4.8, "ωB97M-V": -5.6}, "spread_in_decades": 3.2}, {"celsius": 200, "log10_per_second": {"r²SCAN+rVV10": 0.0, "HSE06-D3(BJ)": -0.4, "rev-vdW-DF2": 0.7, "RPBE": -1.2, "ωB97M-V": -1.8}, "spread_in_decades": 2.5}, {"celsius": 300, "log10_per_second": {"r²SCAN+rVV10": 2.1, "HSE06-D3(BJ)": 1.8, "rev-vdW-DF2": 2.7, "RPBE": 1.1, "ωB97M-V": 0.6}, "spread_in_decades": 2.1}, {"celsius": 400, "log10_per_second": {"r²SCAN+rVV10": 3.6, "HSE06-D3(BJ)": 3.4, "rev-vdW-DF2": 4.1, "RPBE": 2.8, "ωB97M-V": 2.3}, "spread_in_decades": 1.8}]}]}, "states": {"about": "All of these are r²SCAN+rVV10's, unless a key names another method. An atom's number is its place in the cell, and a bonded neighbour is any atom within about 1.3 times the sum of the covalent radii, which at a saddle can be a mere contact. Energies count from the surface before the step, with any arriving gas far away. An imaginary wavenumber is from DFT's curvature along a direction that the optimiser's model gave, so its size is a lower limit. A slab's gap and edges are those of the whole thin slab at its k-points, surface states and underside included, so they aren't the material's own. Where a molecule has no bound empty level, its LUMO is a state of its box. The dipole is the whole cell's, and is positive where its positive end is on top.", "in_order": [{"state": "the surface before the step", "is": "a minimum", "energy_eV": 0.0, "lengths_Å": {"H123–N128": 4.17, "O115–H123": 0.98, "Zr126–N128": 2.08}, "bonded_neighbours_Å": {"O115": "H123 0.98, Hf108 2.14, Hf92 2.20", "H123": "O115 0.98", "Zr126": "O120 1.93, O109 2.22, N128 2.08, N137 2.20, N146 2.21, C138 2.68, C147 2.86", "N128": "C127 1.44, C129 1.46, Zr126 2.08"}, "bader_charges_e": {"O115": -1.31, "H123": 0.61, "Zr126": 2.45, "N128": -1.25}, "gap_eV": {"r²SCAN+rVV10": 3.53, "HSE06-D3(BJ)": 4.51}, "band_edges_from_the_vacuum_eV": {"r²SCAN+rVV10": {"highest_filled": -5.07, "lowest_empty": -1.54}, "HSE06-D3(BJ)": {"highest_filled": -5.67, "lowest_empty": -1.16}}, "dipole_e_Å": 0.48}, {"state": "the path's start", "is": "a minimum", "energy_eV": 0.0, "lengths_Å": {"H123–N128": 4.19, "O115–H123": 0.98, "Zr126–N128": 2.08}}, {"state": "the saddle", "is": "a saddle", "energy_eV": 1.24, "lengths_Å": {"H123–N128": 1.44, "O115–H123": 1.15, "Zr126–N128": 2.32}, "angles_deg": {"O115–H123–N128": 171, "Zr126–N128–H123": 103}, "imaginary_wavenumber_per_cm": 603, "bonded_neighbours_Å": {"O115": "H123 1.15, Hf108 2.10, Hf92 2.13", "H123": "O115 1.15", "Zr126": "O120 1.90, O109 2.07, N146 2.19, N137 2.27, N128 2.32, C138 2.63", "N128": "C129 1.47, C127 1.47, Zr126 2.32"}, "bader_charges_e": {"O115": -1.32, "H123": 0.57, "Zr126": 2.45, "N128": -1.2}, "gap_eV": {"r²SCAN+rVV10": 3.57, "HSE06-D3(BJ)": 4.44}, "dipole_e_Å": 0.67}, {"state": "the path's end", "is": "a minimum", "energy_eV": 0.46, "lengths_Å": {"H123–N128": 1.02, "O115–H123": 4.75, "Zr126–N128": 2.4}, "bonded_neighbours_Å": {"O115": "Hf108 1.98, Hf92 1.99", "H123": "N128 1.02", "Zr126": "O120 1.89, O109 2.05, N146 2.09, N137 2.21, N128 2.40, C138 2.68", "N128": "H123 1.02, C129 1.47, C127 1.48, Zr126 2.40"}, "bader_charges_e": {"O115": -1.28, "H123": 0.37, "Zr126": 2.44, "N128": -1.12}, "gap_eV": {"r²SCAN+rVV10": 4.28, "HSE06-D3(BJ)": 5.0}, "dipole_e_Å": 1.25, "other_bonds_since_the_reactants": "Hf107–N146 parted"}, {"state": "the surface after the step", "is": "a minimum", "bonded_neighbours_Å": {"O115": "Hf92 1.97, Hf108 1.98", "Zr126": "O120 1.89, O109 1.98, N137 2.05, N146 2.14, C138 2.84"}, "bader_charges_e": {"O115": -1.26, "Zr126": 2.4}, "gap_eV": {"r²SCAN+rVV10": 3.9, "HSE06-D3(BJ)": 4.77}, "band_edges_from_the_vacuum_eV": {"r²SCAN+rVV10": {"highest_filled": -5.39, "lowest_empty": -1.49}, "HSE06-D3(BJ)": {"highest_filled": -5.99, "lowest_empty": -1.22}}, "dipole_e_Å": 0.7, "other_bonds_since_the_reactants": "Hf100–N137 parted"}, {"state": "the leaving gas", "is": "a molecule of C₂H₇N", "lengths_Å": {"H123–N128": 1.01}, "bonded_neighbours_Å": {"H123": "N128 1.01", "N128": "H123 1.01, C127 1.45, C129 1.45"}, "bader_charges_e": {"H123": 0.34, "N128": -1.03}, "homo_lumo_gap_eV": {"r²SCAN+rVV10": 5.15, "HSE06-D3(BJ)": 5.6}}]}, "structures": {"about": "Positions in Å of the reacting groups and the atoms that hold them, with the vacuum along +z. The slab is periodic in its plane, so two bonded atoms may be printed a cell apart. The minima and saddles are r²SCAN+rVV10's.", "the path's start": "Hf92 7.73 5.34 14.49; Hf108 4.99 7.16 15.02; O109 10.34 8.92 15.47; O115 6.67 6.39 16.10; O120 8.06 8.78 16.76; H123 7.18 7.13 16.49; Zr126 9.79 8.78 17.61; C127 8.09 8.39 20.09; N128 9.45 8.65 19.66; C129 10.32 8.77 20.81; H130 7.72 9.19 20.76; H131 7.41 8.33 19.24; H132 8.01 7.44 20.65; H133 11.35 8.97 20.51; H134 10.33 7.85 21.42; H135 10.00 9.59 21.48; N137 10.90 6.91 17.31; C138 12.13 7.51 17.86; N146 10.62 10.84 17.50; C147 9.42 11.62 17.89", "the saddle": "Hf92 7.71 5.38 14.53; Hf108 5.05 7.16 15.08; O109 10.34 8.84 15.52; O115 6.73 6.43 16.10; O120 8.15 9.57 16.65; H123 7.30 6.92 16.97; Zr126 9.64 8.71 17.46; C127 6.75 8.21 18.72; N128 7.87 7.41 18.19; C129 7.87 6.16 18.95; H130 6.84 8.37 19.80; H131 6.68 9.17 18.22; H132 5.80 7.68 18.56; H133 8.47 5.40 18.45; H134 6.85 5.76 19.02; H135 8.25 6.28 19.98; N137 10.94 6.86 17.28; C138 12.02 7.66 17.86; N146 10.55 10.68 17.82; C147 9.55 11.70 18.20", "the path's end": "Hf92 7.66 5.42 14.60; Hf108 5.08 7.12 15.09; O109 10.38 8.93 15.51; O115 6.64 6.35 16.03; O120 8.11 9.26 16.80; H123 9.37 7.27 19.81; Zr126 9.84 8.91 17.48; C127 7.48 7.39 19.07; N128 8.78 8.01 19.44; C129 8.61 9.04 20.47; H130 6.81 8.18 18.73; H131 7.60 6.70 18.24; H132 7.03 6.88 19.93; H133 9.58 9.43 20.77; H134 8.08 8.65 21.35; H135 8.02 9.86 20.06; N137 10.87 6.95 17.38; C138 12.10 7.54 17.94; N146 10.59 10.78 18.02; C147 9.58 11.82 18.30"}, "notes_on_the_results": {"doubts": ["By the path's end, Hf107–N146 parted too. The equation doesn't show that, and the energies include it.", "By the surface after the step, Hf100–N137 parted too. The equation doesn't show that, and the energies include it.", "This path's product lies 0.9 eV above the lowest that was found in r²SCAN+rVV10, so the rise to it is this path's alone, and the step's may be far lower."]}, "run_times": ["search for the lowest product with the learned potential PET-MAD and D3(BJ), 2 runs (153 to 163 atoms): 682 to 793 s each on 16 vCPUs (AMD EPYC).", "first guesses at the step's saddles with the learned potential PET-MAD and D3(BJ), 2 runs (153 to 163 atoms): 786 to 864 s each on 16 vCPUs (AMD EPYC).", "relaxations with a learned potential, and not DFT, 2 runs (143 to 153 atoms): 27 to 76 s each on one shared H100.", "checks of the proposed structures with the learned potential PET-MAD and D3(BJ), 3 runs (153 to 163 atoms): 76 to 252 s each on 8 vCPUs (AMD EPYC, Intel Xeon).", "r²SCAN+rVV10 relaxation in our DFT code, with the learned potential PET-MAD choosing the steps, 11 runs (126 to 153 atoms): 44 to 207 s each on 16 vCPUs (AMD EPYC, Intel Xeon).", "r²SCAN+rVV10 single point in our DFT code, with a search for lower electronic states, 16 runs (126 to 153 atoms): 99 to 471 s each on 16 vCPUs (AMD EPYC, AMD EPYC 9755, Intel Xeon, Intel Xeon 6975P-C).", "r²SCAN+rVV10 relaxation of a molecule in our DFT code, with the learned potential PET-MAD choosing the steps (37 atoms): 56 s on 16 vCPUs (AMD EPYC).", "r²SCAN+rVV10 single point of a molecule in our DFT code, with a search for lower electronic states (37 atoms): 48 s on 16 vCPUs (AMD EPYC).", "search for the step's paths with the learned potential PET-MAD and D3(BJ) (153 atoms): 7,798 s on 16 vCPUs (AMD EPYC).", "searches for saddles and their ends with a learned potential, and not DFT, 3 runs (153 atoms): 44 to 198 s each on one shared H100.", "turning groups about their bonds, with no energies: 4 s on 4 vCPUs (Intel Xeon).", "r²SCAN+rVV10 search for saddles and their ends in our DFT code, with the learned potential PET-MAD choosing the steps (153 atoms): 3,383 s on 16 vCPUs (Intel Xeon).", "r²SCAN+rVV10 relaxation of a molecule in our DFT code, with the learned potential PET-MAD choosing the steps, 2 runs (10 atoms): 26 to 41 s each on 8 vCPUs (AMD EPYC).", "r²SCAN+rVV10 single point of a molecule in our DFT code, with a search for lower electronic states, 2 runs (10 atoms): 25 to 30 s each on 8 vCPUs (AMD EPYC, AMD EPYC 9755).", "rev-vdW-DF2 single point in our DFT code, with a search for lower electronic states, 2 runs (143 to 153 atoms): 94 to 98 s each on 16 vCPUs (Intel Xeon).", "RPBE single point in our DFT code, with a search for lower electronic states, 2 runs (143 to 153 atoms): 63 to 77 s each on 16 vCPUs (AMD EPYC).", "HSE06-D3(BJ) single point in our DFT code, with a search for lower electronic states, 2 runs (143 to 153 atoms): 26 s each on one H100.", "ωB97M-V single point in our DFT code, with a search for lower electronic states (143 atoms): 2,327 s on 16 vCPUs (AMD EPYC).", "rev-vdW-DF2 single point of a molecule in our DFT code, with a search for lower electronic states (10 atoms): 18 s on 8 vCPUs (Intel Xeon).", "RPBE single point of a molecule in our DFT code, with a search for lower electronic states (10 atoms): 22 s on 8 vCPUs (Intel Xeon).", "HSE06-D3(BJ) single point of a molecule in our DFT code, with a search for lower electronic states (10 atoms): 46 s on 8 vCPUs (Intel Xeon).", "ωB97M-V single point of a molecule in our DFT code, with a search for lower electronic states (10 atoms): 125 s on 8 vCPUs (Intel Xeon).", "ωB97M-V single point in our DFT code, with a search for lower electronic states (153 atoms): 52 s on one H100.", "rev-vdW-DF2 single points on 3 structures in our DFT code, with a search for lower electronic states (153 atoms): 213 s on 16 vCPUs (AMD EPYC).", "RPBE single points on 3 structures in our DFT code, with a search for lower electronic states (153 atoms): 187 s on 16 vCPUs (AMD EPYC).", "HSE06-D3(BJ) single points on 3 structures in our DFT code, with a search for lower electronic states (153 atoms): 74 s on one H100.", "ωB97M-V single points on 3 structures in our DFT code, with a search for lower electronic states (153 atoms): 12,742 s on 16 vCPUs (Intel Xeon).", "r²SCAN+rVV10 force constants by finite differences in our DFT code, 4 runs (143 to 153 atoms): 699 to 2,131 s each on 16 vCPUs (AMD EPYC, Intel Xeon).", "r²SCAN+rVV10 force constants by finite differences in our DFT code (10 atoms): 458 s on 8 vCPUs (Intel Xeon)."]}